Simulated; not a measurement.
{"material": "amorphous Hf₅₈La₂₁Si₂₁ oxide", "nominal_atomic_percent": {"Hf": 20.03, "La": 7.25, "O": 65.46, "Si": 7.25}, "how_its_cells_were_made": "The learned potential PET-MAD-S 1.6 cooled 6 melts of about 100 atoms (starting temperature 4000 to 4400 K) at 88 to 98 K/ps, with its pressure corrected to DFT's, to 45% of their starting temperature, and then to 300 K in a few ps. VASP, in r²SCAN+rVV10 without spin, then relaxed each glass's atoms and volume at 0 K. Springs kept the hot anions from pairing. So fast a quench leaves more disorder than a real glass has, and the composition may really crystallise or unmix.", "cell": "Number 1 of 6. One cell's values scatter about the glass's.", "atoms_in_the_cell": {"Hf": 20, "La": 8, "O": 66, "Si": 7}, "structure": {"method": "A learned potential's quench, last relaxed in r²SCAN+rVV10 by our DFT code.", "cubic_cell_side_angstrom": 10.999, "positions_angstrom": {"Hf": [[7.62, 2.86, 10.77], [6.52, 8.69, 7.75], [2.66, 5.42, 10.64], [1.95, 6.13, 2.77], [1.65, 8.35, 4.72], [4.57, 3.31, 8.13], [5.48, 1.16, 1.77], [7.82, 4.27, 7.71], [7.1, 10.35, 4.54], [1.73, 0.6, 4.22], [2.67, 0.49, 8.35], [4.32, 8.57, 10.71], [0.86, 8.17, 0.62], [7.17, 6.85, 4.83], [6.75, 1.31, 7.29], [2.77, 3.1, 2.32], [5.65, 5.73, 1.52], [4.47, 9.08, 2.9], [8.4, 7.85, 2.08], [2.54, 10.9, 0.67]], "La": [[9.0, 6.63, 9.96], [10.95, 3.36, 8.66], [3.99, 6.06, 5.63], [9.3, 0.42, 1.8], [1.49, 7.48, 8.12], [10.23, 10.62, 9.56], [6.86, 3.27, 4.19], [10.39, 5.13, 5.27]], "O": [[6.74, 1.27, 5.31], [1.33, 4.3, 2.98], [8.53, 2.44, 7.46], [2.85, 9.91, 3.93], [5.11, 7.78, 1.46], [2.58, 7.48, 10.21], [8.27, 8.66, 5.52], [8.87, 0.38, 4.34], [9.89, 10.16, 7.07], [0.52, 10.24, 0.66], [8.79, 6.69, 3.62], [7.83, 5.17, 5.76], [4.8, 6.2, 10.54], [0.95, 3.63, 6.42], [3.59, 5.13, 1.76], [3.83, 1.73, 0.44], [6.33, 10.21, 6.57], [7.68, 0.02, 8.72], [9.31, 1.69, 10.76], [4.36, 5.4, 8.02], [2.73, 8.9, 1.23], [8.53, 8.2, 8.01], [1.21, 6.15, 0.89], [1.47, 6.21, 4.82], [7.38, 6.7, 0.84], [3.58, 3.68, 6.31], [2.84, 7.89, 6.29], [6.49, 3.04, 9.09], [6.14, 3.39, 6.71], [5.51, 10.89, 3.37], [4.81, 7.84, 8.66], [8.02, 9.67, 2.72], [7.36, 1.8, 2.15], [8.76, 4.26, 9.81], [3.41, 7.38, 3.66], [9.74, 5.1, 7.58], [0.85, 7.91, 2.86], [10.99, 1.26, 3.28], [5.97, 5.66, 3.61], [1.86, 3.47, 0.35], [2.62, 2.58, 8.64], [0.73, 10.11, 5.28], [4.6, 10.33, 1.13], [0.39, 1.03, 8.06], [4.72, 1.22, 7.97], [6.15, 9.35, 9.86], [10.69, 7.72, 6.3], [4.74, 2.73, 2.84], [6.86, 6.04, 8.78], [2.4, 1.18, 6.3], [9.32, 3.06, 4.42], [9.91, 7.66, 0.96], [10.92, 1.29, 5.75], [1.79, 1.15, 10.23], [3.96, 3.81, 10.1], [1.39, 5.26, 9.14], [6.01, 7.25, 6.46], [3.31, 10.15, 9.78], [2.39, 2.54, 4.33], [10.95, 8.25, 9.71], [1.45, 10.0, 7.65], [6.61, 4.09, 0.98], [6.08, 8.45, 4.02], [6.52, 0.91, 10.9], [8.4, 9.93, 10.99], [2.36, 1.04, 2.32]], "Si": [[9.93, 1.58, 4.52], [0.32, 10.95, 6.73], [5.28, 6.31, 8.97], [2.27, 2.83, 5.94], [2.84, 2.56, 10.38], [7.15, 10.59, 10.19], [9.42, 8.64, 6.67]]}}, "density": {"method": "The volume that VASP's r²SCAN+rVV10 gave after the learned potential's quench.", "known_error": "It was 4% from the measured density (root mean square) in 45 oxide glasses and dense films.", "g_per_cm3": 7.41}, "thermal_conductivity": {"method": "Calculated by the harmonic theory of Allen and Feldman, in r²SCAN+rVV10 without spin, by our plane-wave PAW DFT code. That relaxed the cell's atoms again at its volume, to 0.003 eV/Å, and found its force constants by perturbation theory, at 500 eV and Γ. They were interpolated to 4×4×4 wavevectors, with the long-ranged forces of the Born charges. A mode's diffusivity sums its couplings to the others by the heat flux, and we gave that sum's delta function a Gaussian's standard deviation of 1.1 meV, which is four spacings of the lower half of the modes. The modes have Bose–Einstein statistics, and the structure is frozen at every temperature. Anharmonicity, the long free paths of sound waves, any electrons' heat and a film's interfaces are left out.", "known_error": "It usually reads low, and it failed its check on films. For about 55 bulk oxide glasses at room temperature, it gave a median 0.8 of the measured value, and 0.65 to 1.1 for eight in ten. About a quarter of those were measured as diffusivities, which we multiplied by our own heat capacities. For 19 oxide and nitride films the median was 0.8 too, but that range was 0.5 to 1.6, and it predicted the changes between one laboratory's films no better than assuming none. In–Zn and In–Ga–Zn oxides read 0.45 to 0.75, and no oxide of Hf or Zr could be checked. Other temperatures are nearly unchecked, and the cold values can be much lower still, as Si₃N₄'s was at 100 K.", "at_300_k_w_per_m_k": 0.716, "along_x_y_and_z_at_300_k_w_per_m_k": [0.638, 0.781, 0.73], "by_temperature_w_per_m_k": {"100 K": 0.357, "150 K": 0.49, "200 K": 0.591, "250 K": 0.664, "300 K": 0.716, "400 K": 0.782, "500 K": 0.818, "600 K": 0.84}}, "dielectric_response": {"method": "Perturbation theory in r²SCAN+rVV10 by our DFT code, on a shifted 2×2×2 mesh, with the ions' part from the harmonic modes at Γ. One soft mode can dominate that part in a cell.", "known_error": "These weren't themselves checked against measurements. In 356 oxide cells both constants were a median 2% above those of a method in VASP, whose static constant erred by about 25% against measured oxides. That one was 1.6 to 1.8 times too high for five of nine films with much La or Zr, and only 0.4 to 0.6 of the four highest measured constants, those of Nb₂O₅, SrTa₂O₆, LaLuO₃ and a bismuth borate.", "electronic_dielectric_constant": 3.91, "static_dielectric_constant": 16.9, "mean_born_charges_e": {"Hf": 4.75, "La": 4.21, "O": -2.31, "Si": 3.43}}, "run_times": ["r²SCAN+rVV10 relaxation, perturbation theory with a field and Allen–Feldman sums in our DFT code (101 atoms): 798 s on 16 vCPUs (AMD EPYC)."]}